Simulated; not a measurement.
{"material": "amorphous Hf₄₃Zr₃₉Ta₁₈ oxide", "family": "amorphous high-κ oxides", "design": {"base": "Hf", "second": "Ta", "second_percent": 18, "third": "Zr", "third_percent": 39, "fourth": null, "fourth_percent": 0, "nitrogen": 0}, "nominal_atomic_percent": {"Hf": 13.92, "O": 67.64, "Ta": 5.83, "Zr": 12.62}, "method": "One cell of this glass, which learned potentials quenched from the melt and DFT then relaxed. One cell's values scatter about the glass's. Springs kept the hot anions from pairing. So fast a quench leaves more disorder than a real glass has, and the composition may really crystallise or unmix. VASP then calculated the cells in r²SCAN+rVV10 at one k-point, without spin. A cell counts as relaxed if no force is over 0.15 eV/Å. A learned potential proposes how the ions follow a strain or a field, and directions in which it slides are pinned. That can leave one cell's modulus a fifth too high. The moduli are Voigt's averages, an upper bound. Neighbours are counted within 1.32 times the cation's usual distance to its three nearest anions, and their means are over the cations. The mean bond length averages each kind of bond's median. The formation energy is from the elements' crystals and molecules, whose runs had their own cutoff and k-meshes, with no correction. The electrons' responses are plain r²SCAN's. The spectrum is of independent electrons on a finer mesh, with the empty bands raised by HSE06's shift. Tauc's line is fitted where α is 30,000 to 200,000 per cm, and no gap is given where it ends well below the cells' lowest transitions. The index is at 633 nm, from ε∞ in a finite field, with that spectrum's dispersion.", "check_against_measurements": {"summary": "Against measurements on dense films and bulk glasses of oxides and oxynitrides, this method's mean error, and its root-mean-square error in a change, were: density 1% low and 5% (45 cases); Young's modulus 18% low and 21% (29 cases); index 1% high and 3% (34 cases); dielectric constant κ 3% low and 37% (76 cases); Tauc gap 13% low and 23% (31 cases, and 1 with no value). Over amorphous materials of all sorts, they were 1% high and 2% for 50 bond lengths, and 1% high and 13% for 53 coordination numbers. No formation energy or thermal conductivity was compared.", "properties": {"density": {"bar": "met", "least_change_taken_as_resolved": "12%"}, "Young's modulus": {"bar": "missed, with an error in a change of 21% (23% among films), against a bar of 11% and 64% for predicting no change", "least_change_taken_as_resolved": "26%"}, "refractive index": {"bar": "missed, with an error in a change of 4.1% among films, against a bar of 3.5% and 19% for predicting no change", "least_change_taken_as_resolved": "7%"}, "dielectric constant κ": {"bar": "missed, with an error in a change of 37% (45% among films), against a bar of 15% and 90% for predicting no change", "least_change_taken_as_resolved": "57%"}, "Tauc gap": {"bar": "missed, with an error in a change of 23%, against a bar of 9% and 39% for predicting no change", "least_change_taken_as_resolved": "26%"}, "mean bond length": {"bar": "missed, with an error in a change of 2.7% among films, against a bar of 2% and 22% for predicting no change", "least_change_taken_as_resolved": "4%"}, "mean coordination number": {"bar": "missed, with an error in a change of 13% (15% among films), against a bar of 10% and 69% for predicting no change", "least_change_taken_as_resolved": "17%"}}}, "known_limit": "In the comparison with measurements, five of nine films with much La or Zr had a calculated κ of 1.6 to 1.8 times the measured one, though two of LaLuO₃ had a third too little. So a rise in κ that comes from adding either may not be real.", "atoms_in_the_cell": {"Hf": 14, "O": 69, "Ta": 6, "Zr": 13}, "density_g_per_cm3": 7.549, "youngs_modulus_gpa": 116.425, "mean_coordination": 6.333, "mean_bond_length_angstrom": 2.1, "formation_energy_ev_per_atom": -3.569, "static_dielectric_constant": 18.434, "refractive_index": 2.118, "tauc_gap_ev": 5.096, "bulk_modulus_gpa": 117.244, "shear_modulus_gpa": 43.621, "electronic_dielectric_constant": 4.338, "hse06_gap_between_levels_at_gamma_ev": 5.109, "failures": [], "structure_from_the_learned_potential": {"cubic_cell_side_angstrom": 10.928, "positions_angstrom": {"Hf": [[8.546, 7.455, 2.558], [1.353, 1.156, 2.253], [9.502, 8.873, 10.536], [7.245, 10.799, 6.228], [5.206, 5.702, 4.067], [2.184, 3.258, 4.876], [1.596, 2.753, 8.2], [8.272, 0.52, 2.224], [10.59, 8.494, 5.667], [3.894, 4.627, 0.062], [4.637, 8.486, 6.109], [1.991, 8.299, 8.779], [5.064, 2.281, 7.311], [7.094, 2.809, 4.227]], "O": [[10.198, 0.385, 2.914], [2.655, 9.08, 10.649], [1.381, 6.413, 8.155], [1.032, 7.696, 4.264], [5.911, 9.899, 4.736], [5.366, 10.77, 10.552], [10.64, 2.95, 1.569], [8.419, 1.979, 9.509], [8.045, 9.489, 9.133], [4.907, 4.245, 8.03], [8.748, 10.569, 0.415], [3.59, 7.754, 7.648], [0.921, 2.359, 10.209], [3.651, 5.979, 1.71], [10.143, 8.117, 1.363], [2.451, 3.767, 1.15], [7.413, 9.542, 2.503], [2.67, 10.193, 8.53], [1.982, 7.881, 1.933], [0.032, 5.277, 10.207], [3.349, 1.775, 8.19], [1.822, 10.526, 3.297], [1.159, 8.882, 6.984], [8.36, 4.84, 8.446], [7.107, 3.168, 7.161], [9.139, 7.125, 9.32], [0.604, 10.577, 0.941], [4.973, 2.933, 0.391], [0.741, 0.832, 8.365], [0.502, 5.287, 1.968], [1.192, 1.924, 6.17], [3.016, 1.941, 3.348], [9.039, 5.572, 3.05], [2.279, 4.243, 6.763], [6.618, 7.121, 3.245], [6.039, 1.464, 5.56], [9.894, 7.063, 6.875], [4.399, 7.785, 4.134], [2.607, 4.241, 9.431], [5.94, 5.25, 0.002], [6.386, 0.745, 7.976], [6.17, 4.292, 2.807], [4.771, 6.225, 6.166], [6.17, 4.344, 5.219], [8.989, 1.296, 6.779], [3.451, 6.597, 10.065], [4.499, 10.419, 2.597], [6.571, 6.679, 8.685], [0.158, 10.507, 5.446], [0.659, 4.788, 4.388], [8.15, 0.759, 4.396], [7.004, 1.413, 0.758], [3.292, 4.961, 4.115], [0.541, 2.405, 3.796], [5.121, 8.324, 1.241], [6.267, 9.099, 7.061], [2.785, 0.979, 0.675], [9.163, 3.309, 4.759], [7.849, 7.395, 0.561], [9.652, 8.577, 3.808], [3.852, 2.349, 5.665], [7.415, 6.708, 6.135], [8.371, 4.543, 0.212], [3.589, 10.306, 5.818], [10.559, 3.654, 7.841], [8.308, 2.707, 2.509], [5.86, 1.598, 3.013], [8.775, 9.427, 6.325], [0.269, 9.198, 9.586]], "Ta": [[5.68, 8.914, 3.029], [8.79, 2.801, 7.951], [3.467, 7.71, 0.709], [7.578, 6.004, 10.238], [10.184, 4.086, 3.207], [0.771, 3.935, 0.343]], "Zr": [[1.574, 0.089, 10.136], [4.778, 0.976, 1.089], [0.471, 9.195, 2.67], [1.855, 6.149, 3.191], [7.184, 0.247, 9.88], [4.406, 0.764, 4.355], [10.417, 5.706, 8.327], [1.789, 10.855, 6.812], [3.317, 5.608, 7.782], [10.14, 1.257, 4.936], [6.889, 3.507, 1.106], [8.0, 7.966, 7.576], [6.573, 5.225, 7.093]]}}, "structure_relaxed_by_dft": {"cubic_cell_side_angstrom": 10.892, "positions_angstrom": {"Hf": [[8.527, 7.444, 2.551], [1.348, 1.176, 2.23], [9.47, 8.831, 10.5], [7.222, 10.759, 6.207], [5.199, 5.676, 4.05], [2.176, 3.254, 4.848], [1.576, 2.743, 8.163], [8.256, 0.52, 2.22], [10.564, 8.463, 5.661], [3.891, 4.61, 0.054], [4.623, 8.449, 6.081], [2.003, 8.273, 8.777], [5.038, 2.264, 7.29], [7.075, 2.796, 4.24]], "O": [[10.172, 0.384, 2.912], [2.646, 9.071, 10.634], [1.375, 6.401, 8.107], [1.041, 7.669, 4.274], [5.895, 9.86, 4.719], [5.342, 10.724, 10.519], [10.624, 2.919, 1.548], [8.384, 1.975, 9.495], [8.03, 9.454, 9.088], [4.883, 4.218, 8.038], [8.714, 10.521, 0.417], [3.569, 7.736, 7.608], [0.905, 2.34, 10.166], [3.655, 5.953, 1.698], [10.127, 8.09, 1.363], [2.455, 3.745, 1.146], [7.411, 9.504, 2.508], [2.667, 10.164, 8.511], [1.983, 7.855, 1.939], [0.033, 5.299, 10.172], [3.318, 1.757, 8.162], [1.835, 10.517, 3.294], [1.154, 8.85, 6.982], [8.321, 4.817, 8.428], [7.08, 3.148, 7.123], [9.109, 7.097, 9.28], [0.608, 10.549, 0.95], [4.966, 2.928, 0.377], [0.715, 0.826, 8.317], [0.501, 5.256, 1.948], [1.169, 1.922, 6.139], [3.01, 1.959, 3.322], [9.002, 5.554, 3.025], [2.264, 4.229, 6.73], [6.598, 7.093, 3.224], [6.009, 1.454, 5.552], [9.835, 7.026, 6.834], [4.372, 7.751, 4.107], [2.561, 4.232, 9.412], [5.924, 5.242, 0.016], [6.354, 0.745, 7.958], [6.179, 4.293, 2.813], [4.742, 6.201, 6.147], [6.088, 4.291, 5.223], [8.953, 1.265, 6.764], [3.42, 6.589, 10.014], [4.481, 10.379, 2.582], [6.54, 6.653, 8.65], [0.17, 10.464, 5.41], [0.648, 4.781, 4.374], [8.113, 0.756, 4.381], [6.978, 1.4, 0.768], [3.287, 4.935, 4.097], [0.536, 2.411, 3.775], [5.13, 8.298, 1.221], [6.239, 9.075, 7.047], [2.78, 0.995, 0.666], [9.127, 3.296, 4.771], [7.837, 7.386, 0.557], [9.631, 8.545, 3.805], [3.817, 2.318, 5.654], [7.358, 6.677, 6.082], [8.358, 4.521, 0.21], [3.578, 10.26, 5.794], [10.52, 3.646, 7.809], [8.309, 2.704, 2.508], [5.844, 1.608, 3.008], [8.746, 9.391, 6.294], [0.271, 9.159, 9.559]], "Ta": [[5.668, 8.878, 3.018], [8.757, 2.781, 7.927], [3.466, 7.692, 0.709], [7.563, 5.987, 10.2], [10.144, 4.062, 3.176], [0.782, 3.941, 0.319]], "Zr": [[1.563, 0.103, 10.096], [4.761, 0.971, 1.092], [0.481, 9.182, 2.675], [1.853, 6.134, 3.187], [7.163, 0.231, 9.851], [4.379, 0.757, 4.34], [10.387, 5.694, 8.284], [1.784, 10.815, 6.781], [3.295, 5.6, 7.749], [10.116, 1.255, 4.931], [6.878, 3.493, 1.11], [7.96, 7.936, 7.54], [6.538, 5.196, 7.07]]}}, "run_times": ["melt and quench on the learned potential PET-MAD-S 1.6 (with VASP's single points, to correct its pressure), 6 runs (99 to 102 atoms): 4,532 to 11,235 s each on 4 vCPUs (AMD EPYC, Intel Xeon).", "r²SCAN+rVV10 relaxation in VASP, 6 runs (99 to 102 atoms): 273 to 504 s each on 16 vCPUs (AMD EPYC, Intel Xeon).", "r²SCAN response to a field in VASP, 4 runs (99 to 102 atoms): 836 to 2,728 s each on 16 vCPUs (AMD EPYC, Intel Xeon).", "r²SCAN+rVV10 force constants in VASP, 4 runs (99 to 102 atoms): 440 to 949 s each on 16 vCPUs (AMD EPYC, Intel Xeon).", "r²SCAN+rVV10 elastic constants in VASP, 6 runs (99 to 102 atoms): 639 to 2,697 s each on 16 vCPUs (AMD EPYC).", "HSE06 levels in VASP, 4 runs (99 to 102 atoms): 194 to 345 s each on 16 vCPUs (AMD EPYC, Intel Xeon).", "r²SCAN optical spectrum in VASP, 4 runs (99 to 102 atoms): 977 to 1,874 s each on 16 vCPUs (AMD EPYC)."]}